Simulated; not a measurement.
{"formula": "La2Au2In3", "space_group": "C2/m", "property": "relaxed structure and formation energy", "method": {"name": "r²SCAN", "program": "our DFT code", "known_error": "On alloys and other crystals with few anions or none in our tests, it missed measured formation enthalpies by 0.05 eV per atom and volumes by 1.5% on average. Its competing phases and elements may have used any of our builds. Put on one zero, their energies agreed within 0.13 meV per atom in nine of ten, but about one magnetic run in fifty ended in another state."}, "notes": ["A learned potential took the relaxation's first steps, and DFT finished it. No distortion of lower symmetry was looked for, except any that an order of spins or orbitals brings, so the crystal may be unstable against one.", "The values with spin–orbit coupling rest on a further run, with no atom moved. All the others leave it out. In our tests on six compounds, our DFT code and VASP differed by 0.01 eV per atom on average in the coupling's effect on the formation energy.", "The hull is built from a list of measured and predicted phases of these elements, in the same method. Most of those were relaxed by a learned potential and then loosely by DFT, which in a few left the potential's cell as it was.", "In our tests the cohesive energies of 22 transition metals missed by 0.4 eV per atom on average, and a compound carries its elements' errors in proportion.", "The states at the Fermi level are averaged over about 0.1 eV.", "A label such as In1 counts that element's sites, in the structure's order.", "The formation energy is relative to double hcp La, fcc Au and tetragonal In.", "Our list of phases has no other structure of this formula, so none was compared."], "structure": {"cell": {"a": 11.035, "b": 4.659, "c": 7.455, "beta": 111.88}, "sites": [["La", "4i", 0.3521, 0, 0.2122], ["Au", "4i", 0.3424, 0, 0.77], ["In", "2a", 0, 0, 0], ["In", "4i", 0.1101, 0, 0.4326]], "relaxed_in": "r²SCAN", "before_relaxation": {"source": "a calculated one from the Alexandria database", "space_group": "C2/m", "cell": {"a": 10.943, "b": 4.698, "c": 7.552, "beta": 111.42}, "sites": [["La", "4i", 0.3537, 0, 0.2129], ["Au", "4i", 0.3413, 0, 0.7765], ["In", "2a", 0, 0, 0], ["In", "4i", 0.1119, 0, 0.4336]]}}, "values": {"formation_energy_eV_per_atom": -0.714, "energy_above_hull_meV_per_atom": 68, "cohesive_energy_eV_per_atom": 3.84, "band_gap_eV": 0.0, "states_at_fermi_level_per_eV_per_atom": 0.66, "unenhanced_sommerfeld_coefficient_mJ_per_K2_per_mol_of_atoms": 1.56, "density_g_per_cm3": 9.49, "volume_Å3_per_atom": 25.4, "magnetic_order": "none", "formation_energy_with_spin_orbit_eV_per_atom": -0.73, "band_gap_with_spin_orbit_eV": 0.0, "states_at_fermi_level_with_spin_orbit_per_eV_per_atom": 0.62, "dimensions_of_bonding": 3, "is_polar": false, "nearest_neighbours_Å": {"Au–In": 2.84, "In–In": 2.95, "La–Au": 3.2}, "neighbours": {"La": "4 Au (2 at 3.20, 1 at 3.26 and 1 at 3.32 Å), 8 In at 3.43 to 3.62 Å and 2 La at 3.90 Å", "Au": "5 In (1 at 2.84, 2 at 2.93 and 2 at 3.03 Å) and 4 La (2 at 3.20, 1 at 3.26 and 1 at 3.32 Å)", "In1": "2 In at 2.99 Å, 4 Au at 3.03 Å and 6 La (4 at 3.54 and 2 at 3.61 Å)", "In2": "3 Au (1 at 2.84 and 2 at 2.93 Å), 2 In at 2.95 and 2.99 Å and 5 La (2 at 3.43, 2 at 3.57 and 1 at 3.62 Å)"}, "shortest_distances_of_other_pairs_Å": {"Au–Au": 3.87}, "lowest_mixture_of_other_formulas": [{"formula": "LaAuIn", "space_group": "P-62m", "share_of_atoms": 0.571, "formation_energy_eV_per_atom": -0.866, "structure_is_from": "the Materials Project"}, {"formula": "La3Au4In7", "space_group": "C2/m", "share_of_atoms": 0.333, "formation_energy_eV_per_atom": -0.693, "structure_is_from": "Alexandria"}, {"formula": "LaIn3", "space_group": "P6_3/mmc", "share_of_atoms": 0.095, "formation_energy_eV_per_atom": -0.598, "structure_is_by_analogy": true}], "energy_above_that_mixture_meV_per_atom": 68}, "notes_on_the_results": {"notes": ["No lower state came from starting with parallel or opposed spins."]}, "run_times": {"relaxation_and_ground_state": ["The learned potential PET-MAD, first guess at the structure, which DFT may not use (7 atoms): 11 s on 4 vCPUs (Intel Xeon).", "Our DFT code, r²SCAN single point, 9 runs (7 atoms): from 8 s (240 k-points, light settings) to 31 s (200 k-points, spin-polarised, light settings) on 4 vCPUs, summing to 2.1 min.", "Our DFT code, r²SCAN single point, 5 runs: from 8 s (7 atoms, 525 k-points) to 33 s (14 atoms, 120 k-points, spin-polarised, light settings) on 16 vCPUs, summing to 85 s.", "Our DFT code, r²SCAN relaxation (7 atoms, 240 k-points, 6 steps): 12 s on 16 vCPUs (Intel Xeon).", "Our DFT code, r²SCAN single point with band energies (7 atoms, 288 k-points, bands at 386 k-points): 16 s on 16 vCPUs (AMD EPYC).", "Our DFT code, r²SCAN single point with density of states (7 atoms, 108 k-points, 864-point k-mesh for the density of states): 8 s on 16 vCPUs (AMD EPYC).", "Our DFT code, r²SCAN+SOC single point with density of states (7 atoms, 108 k-points, 864-point k-mesh for the density of states): 25 s on 16 vCPUs (AMD EPYC).", "Together these used 48 vCPU-minutes."]}}